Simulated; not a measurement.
{"formula": "C30H32N2O8", "space_group": "P-1", "property": "refractive index and optical absorption", "method": {"name": "r²SCAN+rVV10 by independent particles, moved to HSE06's gap, without excitons, local fields, phonons or spin–orbit coupling", "program": "dft", "known_error": "In our tests on three crystals of molecules or rare-gas atoms the refractive index was 6 to 9% too high, partly because their relaxed cells are denser than the measured ones."}, "notes": ["Local fields, which are strong in a molecule or a molecular ion, would lower the index most along its bonds, and can halve the birefringence, though they hardly changed a carbonate's.", "The onsets rest on HSE06's gap, which is too narrow in such crystals, and leave out excitons, which lower a real edge and so take back much of that error, or reverse it. In our two tests, that gap lay 0.3 and 0.4 eV above the measured edge of absorption.", "Coordinates of k are in the reciprocal axes of the conventional cell.", "The remaining notes are on the crystal's structure and ground state.", "In a crystal of molecules, the gap in r²SCAN+rVV10 was typically 35 to 45% narrower than by G₀W₀ in our tests."], "caution": "The crystal's structure or ground state is in some doubt; see the notes after the results.", "values": {"refractive_index_at_long_wavelengths": 1.8, "electronic_permittivity": 3.25, "refractive_index_at_589_nm": 1.9, "refractive_index_at_589_nm_by_polarisation": {"at 8° from a": 1.59, "at 9° from b": 1.9, "at 34° from c": 2.17}, "birefringence_at_long_wavelengths": 0.417, "birefringence_at_589_nm": 0.584, "abbe_number": 7.4, "onset_of_direct_absorption_at_1_per_μm_eV": 3.08, "onset_above_band_gap_eV": 0.02, "onset_of_direct_absorption_at_10_per_μm_eV": 3.08, "direct_absorption_at_589_nm_per_μm": 0, "efficiency_of_an_ideal_solar_cell_0.5_μm_thick_by_direct_absorption_percent": 2.0}, "structure": {"cell": {"a": 7.81, "b": 9.05, "c": 9.669, "alpha": 106.8, "beta": 103.98, "gamma": 89.08}, "sites": [["C", "2i", 0.0281, 0.0131, 0.0795], ["C", "2i", 0.0634, 0.9435, 0.2884], ["C", "2i", 0.116, 0.14, 0.2015], ["C", "2i", 0.1355, 0.0929, 0.3341], ["C", "2i", 0.1563, 0.3282, 0.5514], ["C", "2i", 0.194, 0.2808, 0.1933], ["C", "2i", 0.1992, 0.1769, 0.4929], ["C", "2i", 0.2107, 0.4, 0.705], ["C", "2i", 0.2367, 0.6285, 0.9076], ["C", "2i", 0.2962, 0.6298, 0.3598], ["C", "2i", 0.2927, 0.0956, 0.5883], ["C", "2i", 0.301, 0.32, 0.8007], ["C", "2i", 0.3391, 0.1667, 0.7412], ["C", "2i", 0.4037, 0.492, 0.3153], ["C", "2i", 0.4346, 0.9322, 0.7888], ["H", "2i", 0.0453, 0.8695, 0.354], ["H", "2i", 0.0602, 0.2062, 0.9293], ["H", "2i", 0.0819, 0.3912, 0.4793], ["H", "2i", 0.1672, 0.6155, 0.2808], ["H", "2i", 0.1794, 0.576, 0.976], ["H", "2i", 0.1979, 0.7468, 0.9226], ["H", "2i", 0.2759, 0.6457, 0.4711], ["H", "2i", 0.3247, -0.0219, 0.5412], ["H", "2i", 0.3365, 0.3703, 0.9203], ["H", "2i", 0.3665, 0.7334, 0.3604], ["H", "2i", 0.3808, 0.6285, 0.9404], ["H", "2i", 0.3031, 0.8738, 0.7367], ["H", "2i", 0.4242, 0.4768, 0.2047], ["H", "2i", 0.5033, 0.1046, 0.1139], ["H", "2i", 0.4833, 0.0958, 0.2911], ["H", "2i", 0.4684, 0.4978, 0.6057], ["O", "2i", 0.1597, 0.3333, 0.0861], ["O", "2i", 0.171, 0.5502, 0.7527], ["O", "2i", 0.3187, 0.3513, 0.3162], ["O", "2i", 0.4209, 0.0952, 0.843], ["N", "2i", -0.0019, 0.1015, 0.8616]], "relaxed_in": "r²SCAN+rVV10", "starting_structure": "a measured one from the Crystallography Open Database"}, "ground_state": {"method": "r²SCAN+rVV10", "program": "dft", "energy_above_hull_meV_per_atom": 203, "magnetic_order": "none"}, "notes_on_the_results": {"notes": ["Every transition is moved up by 0.63 eV, which makes the least direct gap 3.08 eV, as in HSE06. The band gap in HSE06 is 3.06 eV, and without phonons nothing is absorbed between the two.", "The transition across r²SCAN+rVV10's least direct gap, at the zone-boundary point k = (0, 0.5, 0), is allowed: its Kane energy 2|p|²/m is 1.19 eV, as a mean over polarisations.", "Some polarisation reaches 1 per μm at 3.08 eV, and each has done so by 4.10 eV. But they don't all reach it at once until 4.48 eV.", "Up to 10 eV, the mean ε₂, smoothed by 0.1 eV, has 6 peaks, of which the lowest in energy and the most prominent are 4.5 at 3.1 eV, 2.5 at 4.9 eV, 4.4 at 5.5 eV and 1.3 at 6.7 eV.", "Sunlight (AM1.5G) offers 1.5 mA/cm² above the band gap of 3.06 eV, of which a film 500 nm thick on a mirror, with no reflection at its front, absorbs 0.8. With only the radiative loss of a perfect absorber with that gap, a film's efficiency would be 2.0%.", "The remaining notes are on the crystal's structure and ground state.", "Its volume ends 6% smaller and its cell's a ends 7% shorter than in the measured structure from which it began. The calculation leaves out thermal and zero-point expansion."]}, "run_times": {"this_property": ["HSE06 single point with band energies (72 atoms, 18 k-points, bands at 7 k-points): 1.7 min on 32 vCPUs (Intel Xeon).", "r²SCAN+rVV10 single point with independent-particle optics (72 atoms, 36 k-points, 267 bands, k·p interpolation between the k-points): 31 s on 16 vCPUs (AMD EPYC).", "r²SCAN+rVV10 single point with independent-particle optics (72 atoms, 36 k-points, 1 k-point for the optics, 91 empty bands): 66 s on 16 vCPUs (Intel Xeon).", "Together these used 81 vCPU-minutes."]}}